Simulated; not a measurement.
{"formula": "ZrTa3N6", "space_group": "P2_1/m", "property": "optical response and colour of a metal", "method": {"name": "r²SCAN", "program": "dft", "known_error": "In our tests on 21 metals, its reflectance near 633 nm missed the measured one by 4 percentage points in the median, but by 19 to 28 in copper, TiN and AuAl₂, and in an earlier test by 38 in VN."}, "notes": ["The spectrum is that of independent particles, without local fields or spin–orbit coupling. The free electrons' damping isn't calculated, but taken as 0.1 eV. The transitions between bands are smeared by 0.1 eV, and their lifetimes, which would smooth peaks and dips, are left out.", "A reflectance is a flat surface's at normal incidence, and the colour is that of its mirror reflection in daylight. They and ε are means over polarisations. The film is free-standing and has that mean ε, and the sunlight is AM1.5G. The sphere is far smaller than the wavelength, and a value for a range is a mean over photon energy. The dip is the lowest clear local minimum from 390 to 750 nm, and its place is only rough.", "The lowest plasmon is taken as the first energy at which ε₁ rises through zero with an ε₂ under 2, or under 5 if that zero is sharp. The strongest peak of energy loss can lie far higher. Over 8 eV ε₁ often grazes zero, so the plasmon can be many eV wide, and another zero could have counted. Its energy hasn't been tested against measurement."], "structure": {"cell": {"a": 8.552, "b": 3.085, "c": 8.729, "beta": 107.87}, "sites": [["Zr", "2e", 0.051, 0.25, 0.1922], ["Ta", "2e", 0.1673, 0.25, 0.5821], ["Ta", "2e", 0.4344, 0.25, 0.326], ["Ta", "2e", 0.6846, 0.25, 0.0153], ["N", "2e", 0.1278, 0.25, 0.9645], ["N", "2e", 0.3978, 0.25, 0.5623], ["N", "2e", 0.4747, 0.25, 0.1096], ["N", "2e", 0.73, 0.25, 0.7666], ["N", "2e", 0.7993, 0.25, 0.2554], ["N", "2e", 0.9206, 0.25, 0.5903]], "relaxed_in": "r²SCAN", "starting_structure": "a calculated one from the Alexandria database"}, "values": {"unscreened_plasma_energy_of_free_electrons_eV": 1.89, "least_unscreened_plasma_energy_over_polarisations_eV": 1.3, "polarisation_of_plasmon_and_onset": "in the direction in which the crystal conducts best", "lowest_plasmon_eV": 16.14, "interband_onset_eV": null, "reflectance_percent": {"450 nm": 37, "550 nm": 32, "633 nm": 29, "650 nm": 29}, "permittivity_at_633_nm": {"ε1": 9.8, "ε2": 3.9}, "dip_in_reflectance": {"wavelength_nm": 700, "reflectance_percent": 27}, "interband_ε2": {"0.5 eV": 19, "0.75 eV": 12, "1 eV": 8.2, "1.25 eV": 7.5, "1.5 eV": 5.9, "2 eV": 3.9, "3 eV": 9.1, "5 eV": 9.7}, "colour_CIELAB": {"L*": 63, "a*": -1, "b*": -7, "C*": 7}, "sunlight_absorbed_by_an_opaque_piece_percent": 67, "daylight_through_a_10_nm_film_percent": 53, "width_of_hyperbolic_range_eV": 0.0, "absorption_of_a_small_sphere_in_water_um2_per_um3": {"400 to 700 nm": 6.3, "700 to 1350 nm": 6.0}, "mean_interband_ε2_from_800_to_2500_nm": 9.5}, "ground_state": {"method": "r²SCAN", "program": "dft", "energy_above_hull_meV_per_atom": 27, "magnetic_order": "none"}, "notes_on_the_results": {"notes": ["The free electrons' plasma energy is 1.89 eV (2.6 along b, 1.5 at 33° from c and 1.3 at 51° from a). The plasmon is given for light polarised in the direction in which the crystal conducts best. That polarisation's ε₁ first rises through zero at 0.88 eV, but with an ε₂ of 9.6 that is too damped to count as a plasmon. The lowest zero that is sharp, or has little loss, is the plasmon at 16.14 eV.", "Up to 8 eV, the mean ε₂ of the transitions between bands has a local peak of 10 at 4.8 eV. For light polarised in the direction in which the crystal conducts best, the ε₂ of the transitions between bands is already over 1 at 0.3 eV, the lowest energy that is looked at, so no onset is given. A clear window, in which it stays under 1 just above the plasmon, is looked for only where the plasmon lies under 5 eV.", "At 633 nm, depending on the polarisation, the reflectance runs from 27 to 32%, a contrast of 5 points.", "Between 0.5 and 5 eV, a small sphere of it in water absorbs with its most prominent peak at 1.32 eV, where its cross-section for each volume is 6.9 μm² per μm³ and ε is 3.9 + 5.4i for the polarisation that absorbs most. By 5 eV that cross-section has risen further, to 32. The sphere's plasmon needs ε₁ near −3.5 and a small ε₂.", "From 0.3 eV, the lowest energy that is looked at, to 0.87 eV, ε₁ is negative for one polarisation and positive for another, and that is the widest of several such stretches. But to count as hyperbolic it has to be larger in size than ε₂ in both, and no such range is 0.05 eV wide. Within that stretch it comes nearest at 0.63 eV, where ε is −7.3 + 14i along b and 7.4 + 14i at 49° from c."]}, "run_times": {"this_property": ["r²SCAN single point with independent-particle optics (20 atoms, 280 k-points, 113 empty bands): 40 min on 16 vCPUs (AMD EPYC)."]}}